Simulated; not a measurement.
{"material": "amorphous La₃₈Zr₂₅Al₁₉Hf₁₈ oxynitride with 34% N", "family": "amorphous high-κ oxides", "design": {"base": "La", "second": "Zr", "second_percent": 25, "third": "Hf", "third_percent": 18, "fourth": "Al", "fourth_percent": 19, "nitrogen": 34}, "nominal_atomic_percent": {"Al": 7.71, "Hf": 7.3, "La": 15.41, "N": 20.21, "O": 39.23, "Zr": 10.14}, "method": "One cell of this glass, which learned potentials quenched from the melt and DFT then relaxed. One cell's values scatter about the glass's. Springs kept the hot anions from pairing. So fast a quench leaves more disorder than a real glass has, and the composition may really crystallise or unmix. VASP then calculated the cells in r²SCAN+rVV10 at one k-point, without spin. A cell counts as relaxed if no force is over 0.15 eV/Å. A learned potential proposes how the ions follow a strain or a field, and directions in which it slides are pinned. That can leave one cell's modulus a fifth too high. The moduli are Voigt's averages, an upper bound. Neighbours are counted within 1.32 times the cation's usual distance to its three nearest anions, and their means are over the cations. The mean bond length averages each kind of bond's median. The formation energy is from the elements' crystals and molecules, whose runs had their own cutoff and k-meshes, with no correction. The electrons' responses are plain r²SCAN's. The spectrum is of independent electrons on a finer mesh, with the empty bands raised by HSE06's shift. Tauc's line is fitted where α is 30,000 to 200,000 per cm, and no gap is given where it ends well below the cells' lowest transitions. The index is at 633 nm, from ε∞ in a finite field, with that spectrum's dispersion.", "check_against_measurements": {"summary": "Against measurements on dense films and bulk glasses of oxides and oxynitrides, this method's mean error, and its root-mean-square error in a change, were: density 1% low and 5% (45 cases); Young's modulus 18% low and 21% (29 cases); index 1% high and 3% (34 cases); dielectric constant κ 3% low and 37% (76 cases); Tauc gap 13% low and 23% (31 cases, and 1 with no value). Over amorphous materials of all sorts, they were 1% high and 2% for 50 bond lengths, and 1% high and 13% for 53 coordination numbers. No formation energy or thermal conductivity was compared.", "properties": {"density": {"bar": "met", "least_change_taken_as_resolved": "12%"}, "Young's modulus": {"bar": "missed, with an error in a change of 21% (23% among films), against a bar of 11% and 64% for predicting no change", "least_change_taken_as_resolved": "26%"}, "refractive index": {"bar": "missed, with an error in a change of 4.1% among films, against a bar of 3.5% and 19% for predicting no change", "least_change_taken_as_resolved": "7%"}, "dielectric constant κ": {"bar": "missed, with an error in a change of 37% (45% among films), against a bar of 15% and 90% for predicting no change", "least_change_taken_as_resolved": "57%"}, "Tauc gap": {"bar": "missed, with an error in a change of 23%, against a bar of 9% and 39% for predicting no change", "least_change_taken_as_resolved": "26%"}, "mean bond length": {"bar": "missed, with an error in a change of 2.7% among films, against a bar of 2% and 22% for predicting no change", "least_change_taken_as_resolved": "4%"}, "mean coordination number": {"bar": "missed, with an error in a change of 13% (15% among films), against a bar of 10% and 69% for predicting no change", "least_change_taken_as_resolved": "17%"}}}, "known_limit": "In the comparison with measurements, five of nine films with much La or Zr had a calculated κ of 1.6 to 1.8 times the measured one, though two of LaLuO₃ had a third too little. So a rise in κ that comes from adding either may not be real.", "atoms_in_the_cell": {"Al": 8, "Hf": 8, "La": 15, "N": 21, "O": 39, "Zr": 10}, "density_g_per_cm3": 6.154, "youngs_modulus_gpa": 96.823, "mean_coordination": 5.561, "mean_bond_length_angstrom": 2.244, "formation_energy_ev_per_atom": -2.858, "static_dielectric_constant": 22.046, "refractive_index": 2.254, "tauc_gap_ev": 3.494, "bulk_modulus_gpa": 89.502, "shear_modulus_gpa": 36.684, "electronic_dielectric_constant": 4.81, "hse06_gap_between_levels_at_gamma_ev": 3.211, "failures": [], "structure_from_the_learned_potential": {"cubic_cell_side_angstrom": 11.479, "positions_angstrom": {"Al": [[0.615, 1.884, 5.735], [5.363, 1.065, 10.795], [4.025, 5.742, 6.006], [11.247, 5.672, 1.657], [7.234, 7.495, 9.415], [8.964, 8.951, 7.206], [11.153, 4.143, 4.223], [11.462, 9.305, 9.031]], "Hf": [[2.466, 1.483, 10.844], [5.91, 11.479, 4.612], [3.407, 7.096, 1.471], [0.587, 10.464, 4.462], [8.64, 3.669, 3.097], [8.216, 0.608, 0.805], [3.499, 8.945, 4.167], [7.886, 5.7, 6.673]], "La": [[7.064, 11.396, 8.304], [4.596, 5.3, 9.811], [1.791, 3.622, 8.021], [5.757, 3.336, 1.121], [9.529, 7.72, 4.343], [6.355, 6.005, 3.45], [0.013, 1.882, 2.099], [5.436, 8.316, 6.998], [1.0, 9.827, 1.21], [3.671, 9.361, 10.191], [5.876, 3.059, 5.923], [9.446, 8.418, 0.847], [6.195, 9.372, 1.819], [10.711, 1.741, 9.741], [3.148, 0.136, 7.334]], "N": [[1.031, 2.697, 0.078], [10.899, 0.484, 5.306], [7.177, 1.526, 10.769], [4.26, 5.297, 0.818], [2.134, 8.512, 2.829], [2.402, 2.069, 6.301], [4.683, 10.386, 3.372], [0.895, 2.833, 4.181], [10.436, 10.126, 3.13], [4.168, 2.579, 10.752], [10.539, 4.232, 2.464], [1.673, 5.692, 2.056], [8.836, 1.417, 8.379], [4.636, 1.488, 4.385], [10.57, 6.134, 11.459], [5.923, 6.079, 6.098], [2.739, 11.193, 0.413], [2.971, 7.22, 5.492], [2.387, 10.07, 5.623], [7.951, 3.705, 7.034], [3.155, 2.552, 2.134]], "O": [[1.737, 1.447, 8.999], [7.879, 7.306, 11.029], [9.321, 3.673, 10.06], [10.11, 0.665, 0.228], [7.898, 4.741, 1.397], [8.618, 9.769, 5.637], [2.041, 5.221, 10.196], [3.495, 8.676, 7.945], [10.996, 7.219, 2.566], [4.978, 11.242, 9.629], [5.971, 2.024, 8.041], [1.409, 10.114, 8.406], [3.622, 4.971, 7.555], [9.68, 3.3, 4.8], [2.11, 7.873, 11.45], [10.036, 9.787, 8.229], [8.339, 5.617, 4.57], [5.439, 0.622, 1.105], [4.682, 7.553, 3.06], [0.572, 7.606, 8.547], [8.877, 1.758, 2.463], [7.379, 11.09, 3.16], [0.302, 8.434, 5.206], [7.672, 1.089, 5.524], [0.103, 5.641, 4.983], [4.646, 8.334, 0.452], [6.65, 4.376, 10.478], [5.477, 7.476, 9.278], [6.61, 3.643, 3.485], [5.52, 10.66, 6.447], [9.131, 7.319, 6.623], [7.476, 8.861, 8.242], [7.796, 7.834, 2.654], [7.911, 6.017, 8.745], [3.991, 4.49, 4.77], [11.25, 8.972, 10.752], [7.949, 10.175, 0.439], [11.226, 2.687, 7.134], [1.645, 11.467, 3.024]], "Zr": [[2.973, 2.833, 4.293], [1.25, 6.864, 3.895], [8.59, 5.285, 11.023], [7.542, 2.988, 9.099], [0.759, 6.773, 10.406], [3.676, 0.48, 2.258], [9.237, 2.175, 6.513], [2.473, 4.116, 0.894], [1.788, 8.489, 6.826], [9.118, 11.225, 4.266]]}}, "structure_relaxed_by_dft": {"cubic_cell_side_angstrom": 11.446, "positions_angstrom": {"Al": [[0.605, 1.905, 5.731], [5.324, 1.065, 10.762], [4.017, 5.743, 5.981], [11.214, 5.659, 1.648], [7.288, 7.502, 9.396], [8.99, 8.965, 7.145], [11.109, 4.143, 4.218], [0.02, 9.291, 8.979]], "Hf": [[2.438, 1.448, 10.784], [5.93, 0.013, 4.598], [3.386, 7.084, 1.462], [0.605, 10.439, 4.484], [8.601, 3.67, 3.122], [8.142, 0.579, 0.869], [3.512, 8.917, 4.163], [7.894, 5.687, 6.657]], "La": [[7.036, 11.351, 8.326], [4.575, 5.367, 9.776], [1.795, 3.611, 8.028], [5.729, 3.326, 1.123], [9.522, 7.68, 4.325], [6.328, 5.976, 3.448], [11.431, 1.872, 2.105], [5.467, 8.298, 7.012], [0.958, 9.803, 1.227], [3.6, 9.31, 10.104], [5.8, 3.086, 5.957], [9.423, 8.403, 0.843], [6.159, 9.316, 1.773], [10.657, 1.741, 9.747], [3.203, 0.201, 7.254]], "N": [[1.006, 2.675, 0.056], [10.867, 0.5, 5.282], [7.132, 1.525, 10.765], [4.236, 5.281, 0.819], [2.14, 8.493, 2.822], [2.396, 2.112, 6.288], [4.694, 10.364, 3.358], [0.9, 2.851, 4.181], [10.445, 10.122, 3.104], [4.115, 2.563, 10.715], [10.492, 4.226, 2.463], [1.665, 5.652, 2.061], [8.785, 1.393, 8.371], [4.617, 1.473, 4.462], [10.53, 6.119, 11.42], [5.93, 6.08, 6.076], [2.689, 11.151, 0.435], [2.935, 7.18, 5.429], [2.401, 10.029, 5.649], [7.894, 3.691, 7.043], [3.164, 2.547, 2.141]], "O": [[1.7, 1.408, 8.946], [7.862, 7.291, 11.027], [9.274, 3.654, 10.043], [10.047, 0.635, 0.267], [7.858, 4.729, 1.405], [8.582, 9.747, 5.579], [2.027, 5.223, 10.122], [3.477, 8.314, 7.956], [10.975, 7.227, 2.519], [4.913, 11.204, 9.606], [5.899, 2.014, 8.054], [1.55, 10.003, 8.465], [3.682, 4.892, 7.504], [9.662, 3.287, 4.807], [2.064, 7.829, 11.426], [10.119, 9.832, 8.087], [8.327, 5.567, 4.56], [5.402, 0.623, 1.099], [4.677, 7.54, 3.036], [0.521, 7.577, 8.474], [8.884, 1.754, 2.495], [7.378, 11.121, 3.04], [0.309, 8.414, 5.183], [7.643, 1.088, 5.502], [0.036, 5.665, 4.956], [4.603, 8.291, 0.404], [6.608, 4.39, 10.425], [5.544, 7.485, 9.264], [6.567, 3.614, 3.462], [5.514, 10.62, 6.426], [9.124, 7.316, 6.605], [7.549, 8.868, 8.243], [7.767, 7.823, 2.66], [7.961, 6.021, 8.732], [3.993, 4.52, 4.715], [11.203, 8.948, 10.683], [7.905, 10.135, 0.391], [11.168, 2.692, 7.127], [1.659, 0.003, 3.058]], "Zr": [[2.975, 2.851, 4.256], [1.254, 6.833, 3.894], [8.55, 5.272, 11.003], [7.487, 2.968, 9.098], [0.718, 6.762, 10.345], [3.644, 0.454, 2.252], [9.195, 2.158, 6.512], [2.465, 4.092, 0.885], [1.788, 8.42, 6.832], [9.107, 11.217, 4.204]]}}, "run_times": ["melt and quench on the learned potential PET-MAD-S 1.6 (with VASP's single points, to correct its pressure), 6 runs (99 to 101 atoms): 7,372 to 10,157 s each on 4 vCPUs (AMD EPYC).", "r²SCAN+rVV10 relaxation in VASP, 6 runs (99 to 101 atoms): 615 to 2,028 s each on 16 vCPUs (AMD EPYC, Intel Xeon).", "r²SCAN response to a field in VASP, 4 runs (99 to 101 atoms): 3,178 to 3,756 s each on 16 vCPUs (AMD EPYC).", "r²SCAN+rVV10 force constants in VASP, 4 runs (99 to 101 atoms): 807 to 1,447 s each on 16 vCPUs (AMD EPYC, Intel Xeon).", "r²SCAN+rVV10 elastic constants in VASP, 6 runs (99 to 101 atoms): 1,488 to 4,738 s each on 16 vCPUs (AMD EPYC, Intel Xeon).", "HSE06 levels in VASP, 4 runs (99 to 101 atoms): 368 to 746 s each on 16 vCPUs (AMD EPYC, Intel Xeon).", "r²SCAN optical spectrum in VASP, 4 runs (99 to 101 atoms): 887 to 1,207 s each on 16 vCPUs (AMD EPYC, Intel Xeon)."]}